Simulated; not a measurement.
{"formula": "La8CoNi2", "space_group": "C2/m", "property": "Bader charges", "method": {"name": "r²SCAN, with Bader's analysis of the density", "program": "our DFT code", "known_error": "In our tests on over 100 crystals, our DFT code's and VASP's mean charges of an element differed by 0.01 e in the median, and by about 0.3 e at most, in perchlorates, where our DFT code's match a calculation with all the electrons."}, "notes": ["Sites are numbered by element in the order of the structure's list, and are given only where an element's atoms differ by 0.05 e or more.", "A Bader charge is not an oxidation state: in a salt it's usually smaller, and in an alloy it also counts how the atoms share the space.", "Our own script averages the atoms' charges, and gives any maximum of the density on a bond between two like atoms of a non-metal or metalloid to those atoms.", "Electrons between the atoms, as in an electride, count as an atom's unless the density has a maximum there.", "The remaining notes are on the crystal's structure and ground state.", "r²SCAN puts the magnetic metals Cr, Fe and Co too low in energy beside many of their compounds, so one that has been made can seem unstable, most of all where that element is among its competing phases."], "caution": "The crystal's structure or ground state is in some doubt; see the notes after the results.", "values": {"mean_charges_e": {"La": 0.61, "Co": -1.56, "Ni": -1.65}, "charges_of_unlike_sites_e": {"La1": 0.43, "La2": 0.91, "La3": 0.42, "La4": 0.67}, "mean_basin_volumes_Å3": {"La": 32.9, "Co": 24.7, "Ni": 26.4}}, "structure": {"cell": {"a": 19.528, "b": 3.868, "c": 9.026, "beta": 93.48}, "sites": [["La", "4i", 0.1007, 0, 0.5467], ["La", "4i", 0.1547, 0, 0.9676], ["La", "4i", 0.2739, 0, 0.6677], ["La", "4i", 0.4883, 0, 0.8053], ["Co", "2a", 0, 0, 0], ["Ni", "4i", 0.33, 0, 0.27]], "relaxed_in": "r²SCAN", "starting_structure": "a calculated one from the Alexandria database"}, "ground_state": {"method": "r²SCAN", "program": "our DFT code", "energy_above_hull_meV_per_atom": 39, "magnetic_order": "ferrimagnetic", "kind_of_order_is_decided_in_this_method": false}, "notes_on_the_results": {"notes": ["The remaining notes are on the crystal's structure and ground state.", "The magnetic order is undecided, since the lowest states are too close to rank with confidence. DFT often gives a metal weak moments that the real one lacks, so this one's may not be real."]}, "run_times": {"this_property": ["Our DFT code, r²SCAN single point with Bader charges, 2 runs (11 atoms, 270 k-points, spin-polarised): 4.7 to 12 min each on 16 vCPUs (AMD EPYC)."]}}